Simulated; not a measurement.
{"formula": "Ba5Zn5In", "space_group": "P-6m2", "property": "electric field gradients and quadrupole couplings", "method": {"name": "r²SCAN", "program": "dft", "known_error": "In our tests on 74 crystals, 83 quadrupole couplings of various elements lay typically 10% from the measured ones, and within 25% four times in five, though small ones can be far off."}, "notes": ["The gradients are for atoms at rest. Vzz is the tensor's principal value of largest size. A coupling is the size of eQVzz/h, for the isotope's tabulated quadrupole moment Q (Stone, IAEA, INDC(NDS)-0833, 2021). A site's number counts its element's sites in the structure's order.", "Spin–orbit coupling is left out, which can move the gradients at and beside In. In our tests it moved some heavy elements' by next to nothing, and Bi's in Bi₂Se₃ by over half."], "caution": "Some of these results are doubtful; see the notes after them.", "values": {"sites": {"Ba1": {"Vzz_1e21_V_per_m2": null}, "Ba2": {"Vzz_1e21_V_per_m2": null}, "Ba3": {"Vzz_1e21_V_per_m2": -8.73, "asymmetry": 0.0, "isotope": "137Ba", "quadrupole_coupling_size_MHz": 49.8, "highest_NQR_line_MHz": 24.9}, "Zn1": {"Vzz_1e21_V_per_m2": -1.08, "asymmetry": 0.0, "isotope": "67Zn", "quadrupole_coupling_size_MHz": 3.18, "highest_NQR_line_MHz": 0.954}, "Zn2": {"Vzz_1e21_V_per_m2": -1.78, "asymmetry": 0.89, "isotope": "67Zn", "quadrupole_coupling_size_MHz": 5.26, "highest_NQR_line_MHz": 1.42}, "In": {"Vzz_1e21_V_per_m2": -2.64, "asymmetry": 0.0, "Vzz_axis": "along c (towards a neighbouring Ba)", "isotope": "115In", "quadrupole_coupling_size_MHz": 49.4, "highest_NQR_line_MHz": 8.23}}}, "structure": {"cell": {"a": 6.064, "c": 11.057}, "sites": [["Ba", "1a", 0, 0, 0], ["Ba", "2h", "1/3", "2/3", 0.3327], ["Ba", "2i", "2/3", "1/3", 0.1939], ["Zn", "2g", 0, 0, 0.3555], ["Zn", "3k", 0.8071, 0.1929, 0.5], ["In", "1c", "1/3", "2/3", 0]], "relaxed_in": "r²SCAN", "starting_structure": "a calculated one, made by putting other elements into a structure from the Materials Project or the Crystallography Open Database and relaxing it with the learned potential PET-OMat"}, "ground_state": {"method": "r²SCAN", "program": "dft", "energy_above_hull_meV_per_atom": 4, "magnetic_order": "none"}, "notes_on_the_results": {"notes": ["In 10²¹ V/m², Vzz comes out as +0.31 (asymmetry 0.00) at Ba1 and +0.23 (asymmetry 0.00) at Ba2. That isn't given as a value, since it changes much with the k-points.", "At In, a coarser mesh of k-points changes the gradient by 22%.", "By Löwdin's projections, In's p orbital along the axis of Vzz holds 0.86 electrons, and the two across it 0.81 each on average. These counts move charge from anions to cations, so they compare only between sites with like neighbours, and to about 0.03 electron. In our tests an imbalance of under 0.2 electron followed the gradient poorly.", "At Ba3, Zn1 and Zn2, a coarser mesh of k-points may change the gradient by up to a quarter, or by 0.04 × 10²¹ V/m² where it is small.", "Where the asymmetry is near 1, Vzz's sign and axis say little."]}, "run_times": {"this_property": ["r²SCAN single point with electric field gradients (11 atoms, 726 k-points): 19 s on 16 vCPUs (AMD EPYC).", "r²SCAN single point with electric field gradients (11 atoms, 320 k-points): 36 s on 4 vCPUs (AMD EPYC).", "r²SCAN single point (11 atoms, 320 k-points): 39 s on 4 vCPUs (AMD EPYC).", "Together these used 10 vCPU-minutes."]}}